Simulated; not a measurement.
{"formula": "CrPt12Ga3", "space_group": "P4/mmm", "property": "electric field gradients and quadrupole couplings", "method": {"name": "r²SCAN", "program": "dft", "known_error": "These runs use the DFT code's usual PAW data, as the ground state did."}, "notes": ["The gradients are for atoms at rest. Vzz is the tensor's principal value of largest size. A coupling is the size of eQVzz/h, for the isotope's tabulated quadrupole moment Q (Stone, IAEA, INDC(NDS)-0833, 2021). A site's number counts its element's sites in the structure's order.", "Spin–orbit coupling is left out, which can move the gradients at and beside Pt. In our tests it moved some heavy elements' by next to nothing, and Bi's in Bi₂Se₃ by over half.", "The gradients are those of the magnetic state, whose order, uneven filling of the orbitals or slight distortion can give a site a gradient or an asymmetry that the structure's symmetry forbids. Where it makes a site's atoms differ, the largest is given. An NQR line leaves out the hyperfine field of that order, which would split it.", "The remaining notes are on the crystal's structure and ground state.", "r²SCAN puts the magnetic metals Cr, Fe and Co too low in energy beside many of their compounds, so one that has been made can seem unstable, most of all where that element is among its competing phases.", "r²SCAN can give a metal moments that are too large, or that the real one lacks, and can choose the wrong order."], "caution": "Some of these results are doubtful; see the notes after them.", "structure": {"cell": {"a": 3.909, "c": 15.602}, "sites": [["Cr", "1a", 0, 0, 0], ["Pt", "1c", 0.5, 0.5, 0], ["Pt", "1d", 0.5, 0.5, 0.5], ["Pt", "2h", 0.5, 0.5, 0.2492], ["Pt", "4i", 0, 0.5, 0.124], ["Pt", "4i", 0, 0.5, 0.3747], ["Ga", "1b", 0, 0, 0.5], ["Ga", "2g", 0, 0, 0.2519]], "relaxed_in": "r²SCAN", "starting_structure": "a calculated one from the Alexandria database"}, "values": {"sites": {"Cr": {"Vzz_1e21_V_per_m2": null}, "Pt1": {"Vzz_1e21_V_per_m2": -4.43, "asymmetry": 0.0, "Vzz_axis": "along c"}, "Pt2": {"Vzz_1e21_V_per_m2": -12.8, "asymmetry": 0.0, "Vzz_axis": "along c"}, "Pt3": {"Vzz_1e21_V_per_m2": -11.9, "asymmetry": 0.0, "Vzz_axis": "along c"}, "Pt4": {"Vzz_1e21_V_per_m2": -7.86, "asymmetry": 0.08, "Vzz_axis": "at right angles to c"}, "Pt5": {"Vzz_1e21_V_per_m2": -14.4, "asymmetry": 0.09, "Vzz_axis": "at right angles to c"}, "Ga1": {"Vzz_1e21_V_per_m2": 0.15, "asymmetry": 0.0, "isotope": "69Ga", "quadrupole_coupling_size_MHz": 0.64, "highest_NQR_line_MHz": 0.32}, "Ga2": {"Vzz_1e21_V_per_m2": 0.0}}}, "ground_state": {"method": "r²SCAN", "program": "dft", "energy_above_hull_meV_per_atom": 19, "magnetic_order": "antiferromagnetic", "kind_of_order_is_decided_in_this_method": false}, "notes_on_the_results": {"notes": ["In 10²¹ V/m², Vzz comes out as +0.82 (asymmetry 0.00) at Cr. That isn't given as a value, since it changes much with the k-points.", "By Löwdin's projections in the DFT code, Pt2's d orbitals hold 8.95 electrons, and dxy + dx²−y² − (dxz + dyz)/2 − dz² is +0.06, with z along the axis of Vzz; Pt3's d orbitals hold 8.96 electrons, and dxy + dx²−y² − (dxz + dyz)/2 − dz² is +0.06, with z along the axis of Vzz; Pt5's d orbitals hold 8.95 electrons, and dxy + dx²−y² − (dxz + dyz)/2 − dz² is +0.05, with z along the axis of Vzz. These counts move charge from anions to cations, so they compare only between sites with like neighbours, and to about 0.03 electron. A positive imbalance makes Vzz more positive, but uneven p orbitals, which aren't counted, often outweigh it.", "At Ga2, Vzz is under 0.005 in size, and is counted as zero.", "The gradient at Pt1, Pt2, Pt3, Pt4 and Pt5 is what is left of large parts that cancel.", "At Ga1, a coarser mesh of k-points may change the gradient by up to a quarter, or by 0.04 × 10²¹ V/m² where it is small.", "We haven't compared a gradient at Pt1, Pt2, Pt3, Pt4 and Pt5 with measurement, so the known error doesn't cover it.", "The remaining notes are on the crystal's structure and ground state.", "The magnetic order is undecided, since the lowest states are too close to rank with confidence."]}, "run_times": {"this_property": ["r²SCAN single point with electric field gradients (32 atoms, 200 k-points, spin-polarised): 2.8 min on 16 vCPUs (Intel Xeon).", "r²SCAN single point with electric field gradients on a coarser k-mesh as a check (32 atoms, 128 k-points, spin-polarised): 67 s on 16 vCPUs (Intel Xeon).", "r²SCAN single point (32 atoms, 576 k-points, spin-polarised): 9.2 min on 16 vCPUs (Intel Xeon).", "Together these used 3.5 vCPU-hours."]}}